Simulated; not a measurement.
{"formula": "LiNb2Cl6", "space_group": "C2/m", "property": "relaxed structure and formation energy", "method": {"name": "r²SCAN+rVV10", "program": "dft", "known_error": "On layered crystals in our tests, it missed measured formation enthalpies by 0.08 eV per atom and volumes by 1.9% on average. Its competing phases and elements may have used any of our builds. Put on one zero, their energies agreed within 0.13 meV per atom in nine of ten, but about one magnetic run in fifty ended in another state."}, "notes": ["The hull is built from a list of measured and predicted phases of these elements, in the same method. Most of those were relaxed by a learned potential and then loosely by DFT, which in a few left the potential's cell as it was.", "In our tests the cohesive energies of 22 transition metals missed by 0.4 eV per atom on average, and a compound carries its elements' errors in proportion.", "The states at the Fermi level are averaged over about 0.1 eV.", "A label such as Cl1 counts that element's sites, in the structure's order.", "The formation energy is relative to bcc Li, bcc Nb and Cl₂ molecules.", "Our list of phases has no other structure of this formula, so none was compared."], "values": {"formation_energy_eV_per_atom": -1.715, "energy_above_hull_meV_per_atom": 25, "cohesive_energy_eV_per_atom": 4.27, "band_gap_eV": 0.0, "states_at_fermi_level_per_eV_per_atom": 0.06, "unenhanced_sommerfeld_coefficient_mJ_per_K2_per_mol_of_atoms": 0.14, "density_g_per_cm3": 3.58, "volume_Å3_per_atom": 20.87, "magnetic_order": "none", "dimensions_of_bonding": 2, "is_polar": false, "nearest_neighbours_Å": {"Li–Cl": 2.44, "Nb–Cl": 2.48}, "neighbours": {"Li": "6 Cl (4 at 2.44 and 2 at 2.57 Å) [LiCl₆ octahedron, angles 85 to 95°]", "Nb": "6 Cl at 2.48 to 2.55 Å and 4 Nb (2 at 2.83 and 2 at 3.35 Å) [NbCl₆ octahedron, angles 82 to 111°]", "Cl1": "2 Nb at 2.55 Å and 1 Li at 2.57 Å", "Cl2": "3 Nb (1 at 2.48 and 2 at 2.49 Å)", "Cl3": "2 Li at 2.44 Å and 1 Nb at 2.51 Å"}, "shortest_distances_of_other_pairs_Å": {"Li–Li": 3.35, "Li–Nb": 3.72}, "lowest_mixture_of_other_formulas": [{"formula": "Nb3Cl8", "space_group": "P-3m1", "share_of_atoms": 0.407, "formation_energy_eV_per_atom": -1.655, "structure_is_from": "the Materials Project"}, {"formula": "Nb3Cl7", "space_group": "Cmce", "share_of_atoms": 0.37, "formation_energy_eV_per_atom": -1.604, "structure_is_from": "the Materials Project"}, {"formula": "LiCl", "space_group": "Fm-3m", "share_of_atoms": 0.222, "formation_energy_eV_per_atom": -2.126, "structure_is_from": "the Materials Project"}], "energy_above_that_mixture_meV_per_atom": 25}, "structure": {"cell": {"a": 12.797, "b": 3.348, "c": 9.978, "beta": 118.49}, "sites": [["Li", "2a", 0, 0, 0], ["Nb", "4i", 0.3098, 0, 0.6291], ["Cl", "4i", 0.0194, 0, 0.2686], ["Cl", "4i", 0.3457, 0, 0.4057], ["Cl", "4i", 0.342, 0, 0.8975]], "relaxed_in": "r²SCAN+rVV10", "before_relaxation": {"source": "a calculated one from the Alexandria database", "space_group": "C2/m", "cell": {"a": 14.447, "b": 3.386, "c": 10.802, "beta": 122.97}, "sites": [["Li", "2a", 0, 0, 0], ["Nb", "4i", 0.3107, 0, 0.6268], ["Cl", "4i", 0.0308, 0, 0.2706], ["Cl", "4i", 0.3318, 0, 0.4118], ["Cl", "4i", 0.3528, 0, 0.8866]]}}, "notes_on_the_results": {"notes": ["DFT reaches this structure both by itself and after a learned potential has taken the relaxation's first steps. No distortion of lower symmetry was looked for, except any that an order of spins or orbitals brings, so the crystal may be unstable against one.", "Through its 6 Cl, Li shares edges with 2 Li and 4 Nb. Through its 6 Cl, Nb shares edges with 2 Li and 4 Nb.", "The strongest bonds, judged by their lengths, form layers, and the shortest contact between those is Cl–Cl at 3.47 Å.", "No lower state came from starting with parallel or opposed spins."]}, "run_times": {"relaxation_and_ground_state": ["The learned potential PET-MAD, first guess at the structure, which DFT may not use (9 atoms): 15 s on 4 vCPUs (AMD EPYC).", "r²SCAN+rVV10 single point, 4 runs (9 atoms): from 12 s (144 k-points, light settings) to 15 s (48 k-points, spin-polarised) on 4 vCPUs (Intel Xeon), summing to 56 s.", "r²SCAN+rVV10 single point, 7 runs (spin-polarised, light settings): from 6 s (18 atoms, 80 k-points) to 14 s (9 atoms, 144 k-points) on 16 vCPUs, summing to 61 s.", "r²SCAN+rVV10 relaxation, 4 runs (9 atoms): from 12 s (81 k-points, 8 steps) to 19 s (225 k-points, 9 steps) on 16 vCPUs (Intel Xeon), summing to 59 s.", "r²SCAN+rVV10 single point with band energies (9 atoms, 288 k-points, bands at 314 k-points): 10 s on 16 vCPUs (Intel Xeon).", "Together these used 39 vCPU-minutes."]}}